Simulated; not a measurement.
{"material": "amorphous Zn₅₅Sn₄₅ oxide", "family": "amorphous oxide semiconductors", "design": {"base": "Sn", "second": "Zn", "second_percent": 55, "third": null, "third_percent": 0, "fourth": null, "fourth_percent": 0}, "nominal_atomic_percent": {"O": 59.18, "Sn": 18.37, "Zn": 22.45}, "method": "One cell of this glass, which learned potentials quenched from the melt and DFT then relaxed. One cell's values scatter about the glass's. Springs kept the hot anions from pairing. So fast a quench leaves more disorder than a real glass has, and the composition may really crystallise or unmix. VASP then calculated the cells in r²SCAN+rVV10 at one k-point, without spin. A cell counts as relaxed if no force is over 0.15 eV/Å. A learned potential proposes how the ions follow a strain or a field, and directions in which it slides are pinned. That can leave one cell's modulus a fifth too high. The moduli are Voigt's averages, an upper bound. Neighbours are counted within 1.32 times the cation's usual distance to its three nearest anions, and their means are over the cations. The mean bond length averages each kind of bond's median. The formation energy is from the elements' crystals and molecules, whose runs had their own cutoff and k-meshes, with no correction. The electrons' responses are plain r²SCAN's. The spectrum is of independent electrons on a finer mesh, with the empty bands raised by HSE06's shift. Tauc's line is fitted where α is 30,000 to 200,000 per cm, and no gap is given where it ends well below the cells' lowest transitions. The index is at 633 nm, from ε∞ in a finite field, with that spectrum's dispersion.", "check_against_measurements": {"summary": "Against measurements on dense films and bulk glasses of oxides and oxynitrides, this method's mean error, and its root-mean-square error in a change, were: density 1% low and 5% (45 cases); Young's modulus 18% low and 21% (29 cases); index 1% high and 3% (34 cases); dielectric constant κ 3% low and 37% (76 cases); Tauc gap 13% low and 23% (31 cases, and 1 with no value). Over amorphous materials of all sorts, they were 1% high and 2% for 50 bond lengths, and 1% high and 13% for 53 coordination numbers. No formation energy or thermal conductivity was compared.", "properties": {"density": {"bar": "met", "least_change_taken_as_resolved": "12%"}, "Young's modulus": {"bar": "missed, with an error in a change of 21% (23% among films), against a bar of 11% and 64% for predicting no change", "least_change_taken_as_resolved": "26%"}, "refractive index": {"bar": "missed, with an error in a change of 4.1% among films, against a bar of 3.5% and 19% for predicting no change", "least_change_taken_as_resolved": "7%"}, "dielectric constant κ": {"bar": "missed, with an error in a change of 37% (45% among films), against a bar of 15% and 90% for predicting no change", "least_change_taken_as_resolved": "57%"}, "mean bond length": {"bar": "missed, with an error in a change of 2.7% among films, against a bar of 2% and 22% for predicting no change", "least_change_taken_as_resolved": "4%"}, "mean coordination number": {"bar": "missed, with an error in a change of 13% (15% among films), against a bar of 10% and 69% for predicting no change", "least_change_taken_as_resolved": "17%"}}}, "atoms_in_the_cell": {"O": 58, "Sn": 18, "Zn": 22}, "density_g_per_cm3": 6.264, "youngs_modulus_gpa": 99.009, "mean_coordination": 5.05, "mean_bond_length_angstrom": 2.042, "formation_energy_ev_per_atom": -1.672, "bulk_modulus_gpa": 96.573, "shear_modulus_gpa": 37.246, "failures": [], "structure_from_the_learned_potential": {"cubic_cell_side_angstrom": 10.626, "positions_angstrom": {"O": [[8.911, 5.961, 1.118], [10.416, 9.412, 7.263], [9.944, 4.503, 9.617], [9.848, 4.672, 6.612], [6.958, 4.292, 1.828], [9.517, 7.552, 9.494], [1.334, 3.783, 4.702], [8.266, 0.045, 2.835], [4.075, 4.967, 1.272], [4.062, 2.536, 6.931], [0.896, 6.688, 7.422], [7.237, 1.094, 0.075], [0.907, 7.738, 1.975], [5.657, 9.337, 3.82], [3.24, 0.338, 0.821], [3.619, 7.945, 1.227], [6.961, 9.022, 6.203], [4.061, 7.024, 3.982], [6.561, 4.402, 6.858], [1.774, 0.922, 5.678], [2.076, 2.7, 10.625], [1.324, 4.534, 1.992], [2.598, 9.759, 3.723], [4.259, 9.573, 6.885], [6.568, 1.15, 7.442], [4.785, 2.695, 9.642], [6.25, 7.949, 9.206], [2.896, 5.381, 6.341], [8.416, 7.859, 3.375], [10.094, 1.823, 4.113], [9.51, 2.916, 1.446], [4.541, 5.316, 8.762], [6.478, 7.275, 1.572], [4.841, 10.33, 9.362], [8.122, 6.721, 7.312], [2.002, 0.815, 8.644], [3.168, 7.933, 9.079], [8.022, 9.887, 8.603], [0.916, 6.988, 4.663], [1.803, 5.959, 10.058], [1.786, 2.045, 2.748], [9.98, 0.741, 10.1], [0.281, 0.026, 1.886], [8.557, 8.966, 0.95], [4.123, 3.865, 3.898], [6.551, 6.051, 4.354], [7.702, 3.132, 9.191], [7.029, 2.677, 4.683], [1.673, 3.977, 8.166], [9.161, 4.728, 3.9], [9.647, 1.753, 7.483], [5.051, 6.839, 6.583], [6.994, 5.516, 9.891], [1.19, 9.411, 10.115], [5.526, 9.988, 1.326], [4.348, 1.174, 4.453], [4.801, 2.223, 1.855], [10.5, 9.542, 4.338]], "Sn": [[8.282, 1.241, 8.875], [8.356, 4.12, 0.226], [0.951, 5.362, 5.808], [6.065, 9.784, 7.843], [5.752, 7.825, 5.052], [7.866, 5.901, 2.853], [1.938, 7.736, 0.233], [1.375, 0.712, 0.204], [9.98, 8.86, 2.511], [6.314, 6.096, 7.937], [2.728, 6.083, 8.231], [7.002, 9.175, 2.374], [7.853, 7.322, 10.524], [5.195, 1.058, 0.245], [2.985, 2.597, 8.628], [1.018, 0.499, 3.822], [3.103, 3.442, 2.107], [0.018, 3.501, 3.136]], "Zn": [[0.497, 0.615, 7.089], [8.264, 1.399, 4.146], [3.451, 10.412, 5.439], [10.375, 3.413, 8.022], [5.665, 1.694, 5.732], [4.811, 8.588, 10.48], [2.996, 2.671, 5.203], [5.919, 3.212, 3.146], [8.633, 8.564, 7.12], [2.302, 7.801, 3.501], [3.03, 9.76, 8.449], [0.919, 4.382, 0.072], [9.786, 6.075, 8.25], [4.362, 5.367, 5.12], [5.963, 3.017, 8.018], [4.107, 10.613, 2.733], [8.933, 0.997, 1.218], [0.434, 8.332, 5.876], [10.02, 9.399, 9.329], [8.105, 4.349, 5.668], [4.627, 6.566, 2.172], [5.209, 4.629, 10.467]]}}, "structure_relaxed_by_dft": {"cubic_cell_side_angstrom": 10.608, "positions_angstrom": {"O": [[8.896, 5.957, 1.13], [10.416, 9.407, 7.242], [9.923, 4.503, 9.602], [9.833, 4.675, 6.603], [6.945, 4.282, 1.833], [9.551, 7.527, 9.526], [1.333, 3.765, 4.692], [8.221, 0.056, 2.845], [4.061, 4.963, 1.256], [4.062, 2.526, 6.918], [0.914, 6.705, 7.388], [7.218, 1.073, 0.075], [0.888, 7.704, 1.956], [5.629, 9.328, 3.811], [3.23, 0.335, 0.821], [3.581, 7.928, 1.236], [6.949, 9.022, 6.179], [4.058, 7.011, 3.979], [6.553, 4.399, 6.847], [1.774, 0.927, 5.668], [2.083, 2.703, 0.003], [1.324, 4.537, 1.989], [2.578, 9.734, 3.72], [4.261, 9.536, 6.861], [6.56, 1.143, 7.441], [4.777, 2.687, 9.63], [6.24, 7.944, 9.197], [2.904, 5.365, 6.315], [8.391, 7.844, 3.377], [10.073, 1.821, 4.109], [9.498, 2.91, 1.443], [4.538, 5.289, 8.746], [6.461, 7.259, 1.57], [4.82, 10.32, 9.332], [8.119, 6.734, 7.32], [1.993, 0.825, 8.622], [3.172, 7.922, 9.055], [8.025, 9.86, 8.584], [0.915, 6.967, 4.631], [1.807, 5.935, 10.013], [1.767, 2.035, 2.721], [9.965, 0.761, 10.085], [0.27, 0.014, 1.888], [8.537, 8.961, 0.954], [4.113, 3.856, 3.874], [6.538, 6.046, 4.376], [7.681, 3.129, 9.19], [7.019, 2.68, 4.701], [1.665, 3.972, 8.133], [9.148, 4.726, 3.895], [9.608, 1.755, 7.462], [5.031, 6.842, 6.601], [6.988, 5.515, 9.877], [1.191, 9.403, 10.091], [5.509, 9.953, 1.31], [4.342, 1.167, 4.435], [4.8, 2.229, 1.836], [10.467, 9.521, 4.342]], "Sn": [[8.261, 1.238, 8.869], [8.343, 4.12, 0.235], [0.956, 5.35, 5.79], [6.063, 9.76, 7.838], [5.716, 7.825, 5.057], [7.841, 5.891, 2.859], [1.913, 7.713, 0.214], [1.366, 0.716, 0.211], [9.961, 8.831, 2.516], [6.314, 6.085, 7.928], [2.746, 6.08, 8.198], [6.981, 9.16, 2.373], [7.851, 7.32, 10.506], [5.181, 1.047, 0.244], [2.981, 2.602, 8.615], [1.007, 0.498, 3.82], [3.098, 3.428, 2.086], [0.016, 3.497, 3.127]], "Zn": [[0.497, 0.641, 7.081], [8.246, 1.381, 4.182], [3.437, 10.39, 5.432], [10.346, 3.408, 8.013], [5.645, 1.692, 5.73], [4.788, 8.568, 10.469], [2.996, 2.665, 5.19], [5.912, 3.188, 3.153], [8.637, 8.571, 7.062], [2.308, 7.773, 3.467], [3.018, 9.753, 8.422], [0.91, 4.378, 0.074], [9.792, 6.08, 8.24], [4.385, 5.34, 5.105], [5.948, 3.013, 8.005], [4.098, 10.573, 2.735], [8.907, 0.989, 1.228], [0.478, 8.312, 5.871], [10.011, 9.382, 9.29], [8.096, 4.336, 5.657], [4.616, 6.548, 2.162], [5.215, 4.606, 10.454]]}}, "run_times": ["melt and quench on the learned potential PET-MAD-S 1.6 (with VASP's single points, to correct its pressure), 6 runs (98 atoms): 2,356 to 4,355 s each on 16 vCPUs (AMD EPYC, Intel Xeon).", "r²SCAN+rVV10 relaxation in VASP, 6 runs (98 atoms): 884 to 2,362 s each on 16 vCPUs (AMD EPYC).", "r²SCAN response to a field in VASP, 4 runs (98 atoms): 2,636 to 3,331 s each on 16 vCPUs (AMD EPYC).", "r²SCAN+rVV10 force constants in VASP, 4 runs (98 atoms): 1,754 to 3,045 s each on 16 vCPUs (AMD EPYC, Intel Xeon).", "r²SCAN+rVV10 elastic constants in VASP, 6 runs (98 atoms): 2,333 to 3,837 s each on 16 vCPUs (AMD EPYC, Intel Xeon).", "HSE06 levels in VASP, 4 runs (98 atoms): 270 to 397 s each on 16 vCPUs (AMD EPYC).", "r²SCAN optical spectrum in VASP, 4 runs (98 atoms): 1,250 to 2,100 s each on 16 vCPUs (AMD EPYC, Intel Xeon)."]}